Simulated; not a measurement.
{"formula": "Cu3(PO4)2", "space_group": "P-3m1", "property": "relaxed structure and formation energy", "method": {"name": "r²SCAN", "program": "dft", "known_error": "On oxides and halides in our tests, it missed measured formation enthalpies by 0.07 eV per atom and volumes by 1% on average. Its competing phases and elements may have used any of our builds. Put on one zero, their energies agreed within 0.13 meV per atom in nine of ten, but about one magnetic run in fifty ended in another state."}, "notes": ["A learned potential took the relaxation's first steps, and DFT finished it. No distortion of lower symmetry was looked for, except any that an order of spins or orbitals brings, so the crystal may be unstable against one.", "The hull is built from a list of measured and predicted phases of these elements, in the same method. Most of those were relaxed by a learned potential and then loosely by DFT, which in a few left the potential's cell as it was.", "In our tests the cohesive energies of 22 transition metals missed by 0.4 eV per atom on average, and a compound carries its elements' errors in proportion.", "A label such as O1 counts that element's sites, in the structure's order.", "The formation energy is relative to fcc Cu, black P (measured enthalpies usually start from red P or else from white P, which lies higher) and O₂ molecules.", "r²SCAN can choose the wrong magnetic order, or give one to a crystal that really has none."], "caution": "Some of these results are doubtful; see the notes after them.", "structure": {"cell": {"a": 6.514, "c": 4.782}, "sites": [["Cu", "3e", 0.5, 0, 0], ["P", "2d", "1/3", "2/3", 0.3692], ["O", "2d", "1/3", "2/3", 0.6816], ["O", "6i", 0.2078, 0.7922, 0.2263]], "relaxed_in": "r²SCAN", "before_relaxation": {"source": "a calculated one from the Open Quantum Materials Database", "space_group": "P-3m1", "cell": {"a": 6.454, "c": 4.77}, "sites": [["Cu", "3e", 0.5, 0, 0], ["P", "2d", "1/3", "2/3", 0.3685], ["O", "2d", "1/3", "2/3", 0.6823], ["O", "6i", 0.2059, 0.7941, 0.2224]]}}, "values": {"formation_energy_eV_per_atom": -1.54, "energy_above_hull_meV_per_atom": 128, "cohesive_energy_eV_per_atom": 4.71, "band_gap_eV": 1.07, "gap_is_direct": false, "least_direct_gap_eV": 1.36, "density_g_per_cm3": 3.6, "volume_Å3_per_atom": 13.52, "magnetic_order": "ferromagnetic", "kind_of_order_is_decided_in_this_method": false, "net_moment_μB_per_formula_unit": 3.0, "dimensions_of_bonding": 3, "is_polar": false, "nearest_neighbours_Å": {"P–O": 1.49, "Cu–O": 2.01}, "neighbours": {"Cu": "6 O (4 at 2.01 and 2 at 2.42 Å) [CuO₆ octahedron, uneven bonds, angles 75 to 105°]", "P": "4 O (1 at 1.49 and 3 at 1.57 Å)", "O1": "1 P at 1.49 Å and 3 Cu at 2.42 Å", "O2": "1 P at 1.57 Å and 2 Cu at 2.01 Å"}, "shortest_distances_of_other_pairs_Å": {"Cu–P": 2.58, "Cu–Cu": 3.26}, "lowest_mixture_of_other_formulas": [{"formula": "Cu4O(PO4)2", "space_group": "Pnma", "share_of_atoms": 0.577, "formation_energy_eV_per_atom": -1.539, "structure_is_from": "the Materials Project"}, {"formula": "Cu2P2O7", "space_group": "C2/c", "share_of_atoms": 0.423, "formation_energy_eV_per_atom": -1.811, "structure_is_from": "the Materials Project"}], "energy_above_that_mixture_meV_per_atom": 114}, "measured": ["Measured on Cu3(PO4)2 (P-1): formation enthalpy -2231.4 kJ/mol, or -1.779 eV/atom (298 K).", "Measured on Cu3(PO4)2 (P-1): formation enthalpy -2231.4 kJ/mol (298 K).", "Measured on Cu3P2O8 (P-1): volume 10.82 Å³/atom (diffraction)."], "notes_on_the_results": {"notes": ["Through its 6 O, Cu shares edges with 4 Cu and 2 P, and corners with 2 P. Through its 4 O, P shares edges with 3 Cu, and corners with 3 Cu.", "The crystal lies 128 meV per atom above another structure of this formula, one from the Materials Project in space group P-1. That structure has a formation energy of −1.667 eV per atom and 10.9 Å³ per atom, and is listed with 13 atoms in its primitive cell. On its own mesh of k-points, that structure's gap is 1.3 eV in r²SCAN (a full calculation may find another magnetic order, and a gap that differs by about 1 eV). The Materials Project or the COD lists a sample in that space group.", "The magnetic order is undecided, since the lowest states are too close to rank with confidence.", "The gap depends on the order: in r²SCAN and on the same k-points, another state, with opposed spins and no net moment, has a gap that is 0.24 eV wider.", "The band gap runs from the top of the valence bands at Γ in the majority spin to the bottom of the conduction bands at H in the other. The least direct gap within one spin lies at H.", "Without a U, the gap in r²SCAN of a compound with moments on an open d shell can be several times too narrow."]}, "run_times": {"relaxation_and_ground_state": ["The learned potential PET-MAD, first guess at the structure, which DFT may not use (13 atoms): 11 s on 4 vCPUs (AMD EPYC).", "r²SCAN single point, 12 runs: from 4 s (13 atoms, 36 k-points, light settings) to 38 s (13 atoms, 288 k-points, spin-polarised) on 4 vCPUs, summing to 3.8 min.", "r²SCAN single point, 3 runs (spin-polarised): from 20 s (13 atoms, 288 k-points) to 85 s (26 atoms, 144 k-points) on 16 vCPUs (Intel Xeon), summing to 2.5 min.", "r²SCAN relaxation, 3 runs (spin-polarised): from 8 s (13 atoms, 150 k-points, 8 steps) to 35 s (13 atoms, 288 k-points, 5 steps) on 16 vCPUs, summing to 63 s.", "r²SCAN single point with band energies, 2 runs (13 atoms, 288 k-points, spin-polarised): 11 s (bands at 70 k-points) and 15 s (bands at 23 k-points) on 16 vCPUs (Intel Xeon).", "Together these used 80 vCPU-minutes."]}}